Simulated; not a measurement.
{"formula": "PbF2", "space_group": "Pnma", "property": "spin–orbit splittings at the band edges", "method": {"name": "r²SCAN with spin–orbit coupling", "program": "dft", "known_error": "In our tests on 11 semiconductors with no atom heavier than tellurium, r²SCAN's split-off energies were typically 5% under the measured ones (in Carrier and Wei, arXiv:cond-mat/0403409), while its gaps are usually too narrow, and its spin splittings have had only one test against measurement (Sakano et al., arXiv:1205.3005)."}, "notes": ["The bands, and so the gap, were made self-consistent with spin–orbit coupling, with no atom moved.", "The crystal has an inversion, which with time reversal keeps every level twofold, so no band's spins are split.", "Coordinates of k are in the reciprocal axes of the conventional cell.", "The remaining notes are on the crystal's structure and ground state.", "Without spin–orbit coupling, the gap in r²SCAN of a halide of Tl or Pb is typically about 10% too narrow.", "With spin–orbit coupling a gap in r²SCAN is usually too narrow, so it needn't be nearer the real one than the gap without."], "values": {"r²SCAN_gap_without_the_coupling_eV": 4.78, "r²SCAN_gap_with_the_coupling_eV": 4.39, "valence_top_at": "near k = (0.01, 0.36, 0)", "conduction_bottom_at": "Γ", "valence_spin_splitting_meV": 0, "valence_spin_splitting_coefficient_α_eV_Å": 0, "conduction_spin_splitting_meV": 0, "conduction_spin_splitting_coefficient_α_eV_Å": 0}, "measured": ["Measured on PbF2 (phase not stated): band gap 5.8 eV (300 K).", "Measured on PbF2 (cubic, Fm-3m): band gap 5.0 eV."], "structure": {"cell": {"a": 6.419, "b": 3.884, "c": 7.683}, "sites": [["Pb", "4c", 0.2445, 0.25, 0.1043], ["F", "4c", 0.0271, 0.25, 0.8482], ["F", "4c", 0.1406, 0.25, 0.4362]], "relaxed_in": "r²SCAN", "starting_structure": "a measured one from the Crystallography Open Database"}, "ground_state": {"method": "r²SCAN", "program": "dft", "energy_above_hull_meV_per_atom": 0, "magnetic_order": "none"}, "notes_on_the_results": {"notes": ["Without the coupling, neither edge is a threefold level that lies clear of the other bands, so no split-off energy is given."]}, "run_times": {"this_property": ["r²SCAN+SOC single point with band energies (12 atoms, 54 k-points, with a search for the band edges over many further k-points): 9 s on 16 vCPUs (AMD EPYC)."]}}